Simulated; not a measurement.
{"formula": "Bi2Ru2O7", "space_group": "Fd-3m", "property": "Raman spectrum", "method": {"name": "harmonic modes at Γ, from force constants by displacements in r²SCAN", "program": "The DFT code, with our own scripts for the modes and their symmetries", "known_error": "In our tests on 8 metals, half of 23 measured Raman lines were met within 2.1%, but three were 13 to 15% off."}, "notes": ["Only a few kinds of bond are examined in naming a mode's motion, so it may also stretch others.", "The lines' areas aren't calculated.", "The magnetic order has less symmetry than the atoms, and the modes are averaged over its domains, so any splitting that it causes is left out.", "Scattering by magnons is left out.", "The k-points can move a metal's low modes far: in our tests a denser mesh raised one by half in one metal, and made a large imaginary one real in another.", "The vibrations are calculated without spin–orbit coupling, which can shift them with such heavy atoms.", "The remaining notes are on the crystal's structure and ground state.", "Without a U, r²SCAN can turn an insulating oxide or halide with moments into a metal.", "The magnetic orders were compared without spin–orbit coupling, which is strong on Ru, and can change which is lowest.", "r²SCAN can give a metal moments that are too large, or that the real one lacks, and can choose the wrong order."], "caution": "Some of these results are doubtful; see the notes after them.", "structure": {"origin_choice": 2, "cell": {"a": 10.333}, "sites": [["Bi", "16c", 0, 0, 0], ["Ru", "16d", 0.5, 0.5, 0.5], ["O", "8a", 0.125, 0.125, 0.125], ["O", "48f", 0.4221, 0.125, 0.125]], "relaxed_in": "r²SCAN", "starting_structure": "a calculated one from the Materials Project"}, "values": {"lines_allowed_by_symmetry": 6, "strongest_line_cm-1": null, "strongest_line_percent_of_area": null, "strongest_line_efficiency_1e-9_per_cm_per_sr": null, "total_efficiency_1e-9_per_cm_per_sr": null, "lines": [{"frequency_cm-1": 286, "symmetry": "T2g", "kinetic_energy_and_motion": "O 100%"}, {"frequency_cm-1": 330, "symmetry": "Eg", "kinetic_energy_and_motion": "O 100%"}, {"frequency_cm-1": 402, "symmetry": "T2g", "kinetic_energy_and_motion": "O 100%"}, {"frequency_cm-1": 441, "symmetry": "A1g", "kinetic_energy_and_motion": "O 100%"}, {"frequency_cm-1": 509, "symmetry": "T2g", "kinetic_energy_and_motion": "O 100%"}, {"frequency_cm-1": 656, "symmetry": "T2g", "kinetic_energy_and_motion": "O 100%; stretches Ru–O"}], "optical_modes_by_where_symmetry_allows_them": {"Raman": "A1g + Eg + 4T2g", "infrared": "7T1u", "neither Raman nor infrared": "3A2u + 3Eu + 2T1g + 4T2u"}}, "ground_state": {"method": "r²SCAN", "program": "dft", "energy_above_hull_meV_per_atom": 8, "magnetic_order": "antiferromagnetic"}, "notes_on_the_results": {"notes": ["In r²SCAN the crystal has no gap, so any laser would be in resonance.", "The lowest frequency is too near zero to tell whether the crystal would distort, since for such a vibration a real one under 56 cm⁻¹ can't be told from an imaginary one.", "An imaginary mode, T2u at 47i cm⁻¹, isn't Raman-active, and so isn't among the lines.", "Its harmonic spectrum, by frozen waves, has a mode of 57i cm⁻¹ at L, so the crystal may distort at 0 K, and all of this is for the undistorted structure. r²SCAN can invent an imaginary mode in a magnetic metal: in our test it gave a stable ferromagnet (hcp Co) a large one, in two programs.", "The remaining notes are on the crystal's structure and ground state.", "One compound that might be among its lowest competing phases, Bi₁₅Ru₁₆O₅₅ (from the Materials Project, space group Cm, with 172 atoms in its primitive cell), went uncalculated, so the energy above the hull may be too low.", "In its magnetic order, a distortion shifts atoms by up to 0.01 Å, which is averaged out in the structure that is given."]}, "run_times": {"this_property": ["r²SCAN finite-difference Γ-point phonons with their ground state (22 atoms, 7×7×7 k-mesh, spin-polarised): 35 min on 16 vCPUs (AMD EPYC)."]}}